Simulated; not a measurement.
{"formula": "Mg14FeVO16", "space_group": "Pmmm", "property": "magnetic ordering temperature, exchange couplings and magnons", "method": {"name": "r²SCAN linear response, with a classical Monte Carlo", "program": "The DFT code and UppASD 6.0.2"}, "notes": ["The spins are turned slightly, with all the electrons free to relax, and the energy is mapped on E = −Σ J e·e over pairs of unit vectors, so a positive J favours parallel spins.", "The magnons are from linear spin-wave theory without anisotropy.", "The response leaves out the U with which the crystal was relaxed.", "The Curie–Weiss temperature is much rougher than an ordering temperature, and can have the wrong sign where couplings compete.", "A coupling's neighbours are the number of such pairs that an atom of its first site has, on average.", "The remaining notes are on the crystal's structure and ground state.", "In our tests on oxides, the gap in r²SCAN with a U missed measured ones by 0.5 eV on average, and was about as often too wide as too narrow.", "r²SCAN+U can choose the wrong magnetic order, or give one to a crystal that really has none."], "caution": "Some of these results are doubtful; see the notes after them.", "structure": {"cell": {"a": 4.234, "b": 8.413, "c": 8.465}, "sites": [["Mg", "1a", 0, 0, 0], ["Mg", "1e", 0, 0.5, 0], ["Mg", "2o", 0.5, 0.2495, 0], ["Mg", "2p", 0.5, 0.249, 0.5], ["Mg", "2s", 0.5, 0, 0.2504], ["Mg", "2t", 0.5, 0.5, 0.249], ["Mg", "4u", 0, 0.2491, 0.248], ["Fe", "1c", 0, 0, 0.5], ["V", "1g", 0, 0.5, 0.5], ["O", "1b", 0.5, 0, 0], ["O", "1d", 0.5, 0, 0.5], ["O", "1f", 0.5, 0.5, 0], ["O", "1h", 0.5, 0.5, 0.5], ["O", "2m", 0, 0.251, 0], ["O", "2n", 0, 0.2468, 0.5], ["O", "2q", 0, 0, 0.242], ["O", "2r", 0, 0.5, 0.2457], ["O", "4v", 0.5, 0.2504, 0.251]], "relaxed_in": "r²SCAN+U (U = 2.5 eV on Fe and 1 eV on V)", "starting_structure": "a calculated one from the Materials Project"}, "values": {"neel_temperature_K": 109, "mean_field_temperature_K": 267, "curie_weiss_temperature_K": -250, "model_keeps_the_order": true, "magnon_bandwidth_meV": 52, "fastest_magnon_speed_km_per_s": 20, "slowest_magnon_speed_km_per_s": 0.65, "mean_spins_with_what_they_induce_μB": {"Fe": 3.9, "V": 2.89}, "chief_couplings": [{"pair": "Fe–V", "distance_Å": 4.21, "neighbours": 2, "spins": "opposed", "J_meV": -13.3}, {"pair": "Fe–Fe", "distance_Å": 4.23, "neighbours": 2, "spins": "opposed", "J_meV": -18.4}, {"pair": "Fe–Fe", "distance_Å": 8.47, "neighbours": 2, "spins": "parallel", "J_meV": 0.38}, {"pair": "Fe–Fe", "distance_Å": 8.47, "neighbours": 2, "spins": "parallel", "J_meV": -0.01}, {"pair": "V–V", "distance_Å": 4.23, "neighbours": 2, "spins": "opposed", "J_meV": -22.7}]}, "ground_state": {"method": "r²SCAN+U", "program": "dft", "energy_above_hull_meV_per_atom": 31, "magnetic_order": "antiferromagnetic"}, "notes_on_the_results": {"notes": ["In this calculation it is an insulator.", "All of one atom's couplings add up to: Fe +63.7, V +73.5 meV. In such a sum each counts as positive where it favours this order. The model fades them out between 7 and 14 Å, and each sum is of the faded ones, though the chief couplings are given whole. In the model, parallel spins lie 68 meV per spin above this order, with the structure held.", "In the model this order is stable against every small turn, so no spiral, canting or other order lies lower.", "In one direction its order has next to no stiffness, since its layers or chains are hardly coupled or since couplings cancel, and a lone layer or chain of such spins never quite orders. So the Monte Carlo's figure is only an estimate: the temperature at which the order spreads across the finite sample that was simulated, or across one of its layers. Whether and where the real crystal orders would depend on its anisotropy and on quantum fluctuations, which are left out.", "The response is on a k-mesh of 36 points, with a smearing of 0.05 eV.", "With the same couplings, quantum spins that all had one S would have mean-field and Curie–Weiss temperatures (S + 1)/S times as large as these classical ones. But the model's moments differ in size, and if the real spins do too, no such factor holds.", "For Cr, Mn, Fe and Ni, r²SCAN's couplings are usually too strong (judging by Alaei et al., arXiv:2504.15764). Classical spins order too low, which partly hides that in the temperature.", "The remaining notes are on the crystal's structure and ground state.", "The lowest calculated mixture of competing phases rests on the fitted energy of Fe, with which that metal's compounds are usually off by 0.1 eV for each of its atoms, and seldom by over 0.3. Alloys and other metal-rich compounds of Fe are left out in r²SCAN+U, and one of them might lower the mixture."]}, "run_times": {"this_property": ["r²SCAN single point (64 atoms, 36 k-points, spin-polarised, light settings): 46 s on 16 vCPUs (AMD EPYC).", "r²SCAN single point with exchange couplings (64 atoms, 36 k-points, spin-polarised): 3.0 min on 16 vCPUs (Intel Xeon).", "UppASD, classical Heisenberg Monte Carlo temperature scan with the model's ground state and spin waves (4 spins and 156 couplings per cell, supercells of some thousands of spins): 3.3 min on 2 vCPUs (AMD EPYC).", "Together these used 66 vCPU-minutes."]}}